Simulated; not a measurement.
{"formula": "Sc2Ni15Ir2", "space_group": "R-3m", "property": "orbital make-up of the electronic states", "method": {"name": "r²SCAN, with Löwdin's projections of the states", "program": "our DFT code", "known_error": "In our tests on 61 crystals, our DFT code and VASP agreed within 0.05 eV on a centre and 1 point on a share nine times in ten, but another choice of orbitals often changes a share by 10 to 60% of itself, and typically moves a centre by 0.1 eV, or by 0.3 for an early metal's d and 0.7 for a metal's p."}, "notes": ["Our DFT code projects the states on free atoms' orbitals, made orthogonal by Löwdin's method, and our own script averages over energy, so counts and shares are approximate.", "A shell's centre is the mean energy of the middle 80% of its filled states, over all its element's atoms, and its marks are the means around their 10% and 90% points. Its count includes its share of the bonds, so a formally empty shell has one too.", "Energies are from the Fermi level, and states are counted down to −12 eV, or −17 for Sc 3d. A shell may have gaps between its marks, so its centre is a mean and needn't be a level. Weight in a distant band can pull a mark far out, and the centre too.", "Densities of states are of both spins, and are converged to about 5%, except beside narrow peaks and in dips. Those at the Fermi level are averaged over about 0.1 eV, so beside a steep edge they take in its tail.", "The rest of the states lies in shells that aren't named, such as most elements' outer s, or in no orbital, as between the atoms. Most metals' empty p shells aren't projected on, so their neighbours' counts and shares take in part of that weight.", "The d shell of Sc is wide enough to take in part of the neighbours' states, so its weight in the filled states and at the Fermi level can be too high.", "These states are calculated without spin–orbit coupling, which would split Ir 5d.", "The remaining notes are on the crystal's structure and ground state.", "r²SCAN can give a metal moments that are too large, or that the real one lacks, and can choose the wrong order."], "values": {"filled_shells": {"Sc 3d": {"electrons_per_atom": 1.8, "centre_eV": -2.45, "lower_mark_eV": -5.0, "upper_mark_eV": -0.6}, "Ni 3d": {"electrons_per_atom": 8.8, "centre_eV": -2.21, "lower_mark_eV": -4.1, "upper_mark_eV": -0.6}, "Ir 5d": {"electrons_per_atom": 8.1, "centre_eV": -3.6, "lower_mark_eV": -5.7, "upper_mark_eV": -0.7}}, "states_at_the_fermi_level_per_eV_per_atom": 0.98, "mean_states_per_eV_per_atom_in_ranges_from_the_fermi_level": {"−1.5 to 0 eV": 1.82, "−0.3 to 0 eV": 1.09, "0 to 0.3 eV": 0.94, "0 to 1.5 eV": 0.68}, "shares_at_the_fermi_level_percent": {"Ni 3d": 77, "Ir 5d": 10, "Sc 3d": 4, "the rest": 9}, "states_at_the_fermi_level_per_eV_per_atom_of_its_element": {"Sc 3d": 0.33, "Ni 3d": 0.95, "Ir 5d": 0.96}}, "structure": {"cell": {"a": 8.181, "c": 11.995}, "sites": [["Sc", "6c", 0, 0, 0.3409], ["Ni", "9d", 0.5, 0, 0.5], ["Ni", "18f", 0.3024, 0, 0], ["Ni", "18h", 0.1635, 0.8365, 0.4884], ["Ir", "6c", 0, 0, 0.1046]], "relaxed_in": "r²SCAN", "starting_structure": "a calculated one from the Alexandria database"}, "ground_state": {"method": "r²SCAN", "program": "our DFT code", "energy_above_hull_meV_per_atom": 80, "magnetic_order": "ferromagnetic"}, "notes_on_the_results": {"notes": ["Within 1.5 eV of the Fermi level the density of states, per eV and atom and averaged over about 0.1 eV, is highest (2.40) at −1.15 eV. Within 1.5 eV of the Fermi level it is lowest (0.46) at +0.85 eV."]}, "run_times": {"this_property": ["Our DFT code, r²SCAN single point with density of states (19 atoms, 6×6×6 k-mesh, 11×11×11 k-mesh for the density of states, spin-polarised): 3.3 min on 16 vCPUs (Intel Xeon)."]}}